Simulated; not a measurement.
{"formula": "AgMn7O12", "space_group": "Im-3", "property": "optical response and colour of a metal", "method": {"name": "r²SCAN+U (U = 1.7 eV on Mn)", "program": "dft", "known_error": "In our tests on 21 metals, its reflectance near 633 nm missed the measured one by 4 percentage points in the median, but by 19 to 28 in copper, TiN and AuAl₂, and in an earlier test by 38 in VN."}, "notes": ["The spectrum is that of independent particles, without local fields or spin–orbit coupling. The free electrons' damping isn't calculated, but taken as 0.1 eV. The transitions between bands are smeared by 0.1 eV, and their lifetimes, which would smooth peaks and dips, are left out.", "A reflectance is a flat surface's at normal incidence, and the colour is that of its mirror reflection in daylight. They and ε are means over polarisations. The film is free-standing and has that mean ε, and the sunlight is AM1.5G. The sphere is far smaller than the wavelength, and a value for a range is a mean over photon energy. The dip is the lowest clear local minimum from 390 to 750 nm, and its place is only rough.", "These are the figures of the magnetic order that is given, and can change much with that order. The plasma energy and colour can be far off if the moments are false.", "The lowest plasmon is taken as the first energy at which ε₁ rises through zero with an ε₂ under 2, or under 5 if that zero is sharp.", "The remaining notes are on the crystal's structure and ground state.", "r²SCAN+U can choose the wrong magnetic order, or give one to a crystal that really has none."], "caution": "The crystal's structure or ground state is in some doubt; see the notes after the results.", "structure": {"cell": {"a": 7.348}, "sites": [["Ag", "2a", 0, 0, 0], ["Mn", "6b", 0, 0.5, 0.5], ["Mn", "8c", 0.25, 0.25, 0.25], ["O", "24g", 0, 0.1847, 0.3143]], "relaxed_in": "r²SCAN+U (U = 1.7 eV on Mn)", "starting_structure": "a calculated one from the Alexandria database"}, "values": {"unscreened_plasma_energy_of_free_electrons_eV": 2.66, "lowest_plasmon_eV": null, "interband_onset_eV": null, "reflectance_percent": {"450 nm": 22, "550 nm": 19, "633 nm": 22, "650 nm": 22}, "permittivity_at_633_nm": {"ε1": 4.8, "ε2": 4.3}, "dip_in_reflectance": {"wavelength_nm": 520, "reflectance_percent": 18}, "interband_ε2": {"0.5 eV": 4.6, "0.75 eV": 4.9, "1 eV": 6.0, "1.25 eV": 5.0, "1.5 eV": 2.8, "2 eV": 4.3, "3 eV": 3.8, "5 eV": 6.6}, "colour_CIELAB": {"L*": 51, "a*": 6, "b*": -3, "C*": 7}, "sunlight_absorbed_by_an_opaque_piece_percent": 73, "daylight_through_a_10_nm_film_percent": 68, "absorption_of_a_small_sphere_in_water_um2_per_um3": {"400 to 700 nm": 11, "700 to 1350 nm": 12}, "mean_interband_ε2_from_800_to_2500_nm": 4.7}, "ground_state": {"method": "r²SCAN+U", "program": "dft", "energy_above_hull_meV_per_atom": 33, "magnetic_order": "ferromagnetic", "kind_of_order_is_decided_in_this_method": false}, "notes_on_the_results": {"notes": ["The mean ε₁ first rises through zero at 1.08 eV, but with an ε₂ of 6.1 that is too damped to count as a plasmon. The mean ε has no plasmon up to 24 eV.", "Up to 8 eV, the mean ε₂ of the transitions between bands has local peaks of 6.1 at 1.0 eV, 4.3 at 2.0 eV and 6.6 at 5.0 eV. It is already over 1 at 0.3 eV, the lowest energy that is looked at, so no onset is given.", "Between 0.5 and 5 eV, a small sphere of it in water absorbs with its most prominent peak at 1.36 eV, where its cross-section for each volume is 16 μm² per μm³ and ε is 1.0 + 4.4i. By 5 eV that cross-section has risen further, to 43. The sphere's plasmon needs ε₁ near −3.5 and a small ε₂.", "The remaining notes are on the crystal's structure and ground state.", "The Mn ions lie on a symmetry axis and, by a rough count from the net moment, may have their d level partly filled, and no run started from a Jahn–Teller distortion that alternates from ion to ion. So r²SCAN+U could have missed a gap that needs such a distortion, or an order of the orbitals or charges.", "The crystal comes out as a metal with its U, which suits insulators: a U favours moments, and an order of charges or orbitals that would open a gap can be missed."]}, "run_times": {"this_property": ["r²SCAN+U single point with independent-particle optics (20 atoms, 8×8×8 k-mesh, 217 bands, k·p interpolation between the k-points, spin-polarised): 60 s on 16 vCPUs (AMD EPYC)."]}}